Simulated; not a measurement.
{"formula": "CaGa5", "space_group": "Immm", "property": "Bader charges", "method": {"name": "r²SCAN, with Bader's analysis of the density", "program": "our DFT code", "known_error": "In our tests on over 100 crystals, our DFT code's and VASP's mean charges of an element differed by 0.01 e in the median, and by about 0.3 e at most, in perchlorates, where our DFT code's match a calculation with all the electrons."}, "notes": ["Sites are numbered by element in the order of the structure's list, and are given only where an element's atoms differ by 0.05 e or more.", "A Bader charge is not an oxidation state: in a salt it's usually smaller, and in an alloy it also counts how the atoms share the space.", "Our own script averages the atoms' charges, and gives any maximum of the density on a bond between two like atoms of a non-metal or metalloid to those atoms.", "Electrons between the atoms, as in an electride, count as an atom's unless the density has a maximum there."], "caution": "The crystal's structure or ground state is in some doubt; see the notes after the results.", "values": {"mean_charges_e": {"Ca": 1.35, "Ga": -0.27}, "charges_of_unlike_sites_e": {"Ga1": 0.05, "Ga2": -0.35}, "mean_basin_volumes_Å3": {"Ca": 14.3, "Ga": 20.9}}, "structure": {"cell": {"a": 4.17, "b": 6.975, "c": 8.176}, "sites": [["Ca", "2a", 0, 0, 0], ["Ga", "2d", 0.5, 0, 0.5], ["Ga", "8l", 0, 0.1951, 0.338]], "relaxed_in": "r²SCAN", "starting_structure": "a calculated one from the Alexandria database"}, "ground_state": {"method": "r²SCAN", "program": "our DFT code", "energy_above_hull_meV_per_atom": 95, "magnetic_order": "none"}, "notes_on_the_results": {"notes": ["The remaining notes are on the crystal's structure and ground state.", "Another structure of this formula, one built by analogy with a form of YbGa₅, in space group I4/mmm, lies 85 meV per atom below the crystal."]}, "run_times": {"this_property": ["Our DFT code, r²SCAN single point with Bader charges (6 atoms, 720 k-points): 20 s on 4 vCPUs (Intel Xeon)."]}}